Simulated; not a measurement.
{"formula": "ThInH", "space_group": "Cmcm", "property": "optical response and colour of a metal", "method": {"name": "r²SCAN", "program": "dft", "known_error": "In our tests on 21 metals, its reflectance near 633 nm missed the measured one by 4 percentage points in the median, but by 19 to 28 in copper, TiN and AuAl₂, and in an earlier test by 38 in VN."}, "notes": ["The spectrum is that of independent particles, without local fields or spin–orbit coupling. The free electrons' damping isn't calculated, but taken as 0.1 eV. The transitions between bands are smeared by 0.1 eV, and their lifetimes, which would smooth peaks and dips, are left out.", "A reflectance is a flat surface's at normal incidence, and the colour is that of its mirror reflection in daylight. They and ε are means over polarisations. The film is free-standing and has that mean ε, and the sunlight is AM1.5G. The sphere is far smaller than the wavelength, and a value for a range is a mean over photon energy. The dip is the lowest clear local minimum from 390 to 750 nm, and its place is only rough.", "The lowest plasmon is taken as the first energy at which ε₁ rises through zero with an ε₂ under 2, or under 5 if that zero is sharp. The strongest peak of energy loss can lie far higher. Over 8 eV ε₁ often grazes zero, so the plasmon can be many eV wide, and another zero could have counted. Its energy hasn't been tested against measurement."], "values": {"unscreened_plasma_energy_of_free_electrons_eV": 2.78, "least_unscreened_plasma_energy_over_polarisations_eV": 2.33, "polarisation_of_plasmon_and_onset": "along c", "lowest_plasmon_eV": 13.26, "interband_onset_eV": null, "reflectance_percent": {"450 nm": 53, "550 nm": 53, "633 nm": 54, "650 nm": 54}, "permittivity_at_633_nm": {"ε1": -0.17, "ε2": 20}, "dip_in_reflectance": {"wavelength_nm": 580, "reflectance_percent": 52}, "interband_ε2": {"0.5 eV": 48, "0.75 eV": 46, "1 eV": 37, "1.25 eV": 29, "1.5 eV": 28, "2 eV": 19, "3 eV": 12, "5 eV": 7.9}, "plasmonic_quality_−ε1/ε2_at_633_nm": 0.01, "colour_CIELAB": {"L*": 78, "a*": -2, "b*": 0, "C*": 2}, "sunlight_absorbed_by_an_opaque_piece_percent": 43, "daylight_through_a_10_nm_film_percent": 22, "width_of_hyperbolic_range_eV": 0.0, "absorption_of_a_small_sphere_in_water_um2_per_um3": {"400 to 700 nm": 16, "700 to 1350 nm": 4.9}, "mean_interband_ε2_from_800_to_2500_nm": 37}, "structure": {"cell": {"a": 4.372, "b": 12.276, "c": 4.455}, "sites": [["Th", "4c", 0, 0.1579, 0.25], ["In", "4c", 0, 0.431, 0.25], ["H", "4c", 0, 0.7466, 0.25]], "relaxed_in": "r²SCAN", "starting_structure": "a calculated one from the Alexandria database"}, "ground_state": {"method": "r²SCAN", "program": "dft", "energy_above_hull_meV_per_atom": 0, "magnetic_order": "none"}, "notes_on_the_results": {"notes": ["The free electrons' plasma energy is 2.78 eV (2.5 along a, 2.3 along b and 3.4 along c). The plasmon is given for light polarised along c, where the crystal conducts best. That polarisation's ε₁ first rises through zero at 1.01 eV, but with an ε₂ of 29 that is too damped to count as a plasmon. The lowest zero that is sharp, or has little loss, is the plasmon at 13.26 eV.", "Up to 8 eV, the mean ε₂ of the transitions between bands has a local peak of 9.8 at 5.9 eV. For light polarised along c, the ε₂ of the transitions between bands is already over 1 at 0.3 eV, the lowest energy that is looked at, so no onset is given. A clear window, in which it stays under 1 just above the plasmon, is looked for only where the plasmon lies under 5 eV.", "At 633 nm, by axis, ε is −0.63 + 19i along a, −0.75 + 22i along b and 0.86 + 19i along c. Depending on the polarisation, it reflects 53% along a, 56% along b and 52% along c, a contrast of 4 points.", "The absorption of a small sphere of it in water has no strong, clear peak between 0.5 and 5 eV, but rises to 48 μm² per μm³ by 5 eV. The sphere's plasmon needs ε₁ near −3.5 and a small ε₂.", "From 3.73 eV to 4.92 eV, ε₁ is negative for one polarisation and positive for another, and that is the widest of several such stretches. But to count as hyperbolic it has to be larger in size than ε₂ in both, and no such range is 0.05 eV wide. Within that stretch it comes nearest at 4.12 eV, where ε is 0.77 + 7.1i along a, −1.2 + 8.1i along b and 1.3 + 5.7i along c."]}, "run_times": {"this_property": ["r²SCAN single point with independent-particle optics (6 atoms, 480 k-points, 240-point k-mesh for the optics, 87 bands, k·p interpolation between the k-points): 56 s on 4 vCPUs (Intel Xeon)."]}}